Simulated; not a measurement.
{"formula": "CsCrGe2Cl8", "space_group": "P-3", "property": "refractive index and optical absorption", "method": {"name": "r²SCAN+U+rVV10 by independent particles, moved to HSE06's gap, without excitons, local fields, phonons or spin–orbit coupling", "program": "dft", "known_error": "We have no test on magnets, and in our tests on 54 other crystals with direct gaps over 1.2 eV, it missed the refractive index measured below the gap by 3% on average."}, "notes": ["In a magnet one shift for all transitions is crude, and those within an ion's own shell, which colour many such crystals, are missing.", "The onsets share the error of HSE06's gap. In our tests on 44 magnetic insulators of 3d metals, HSE06 missed the measured gap, mostly an edge of absorption, by 0.7 eV on average, and was usually too wide.", "Coordinates of k are in the reciprocal axes of the conventional cell.", "The remaining notes are on the crystal's structure and ground state.", "In our tests on five chlorides and bromides, the gap in r²SCAN with a U was up to 1.5 eV too narrow.", "r²SCAN+U+rVV10 can choose the wrong magnetic order, or give one to a crystal that really has none."], "caution": "The crystal's structure or ground state is in some doubt; see the notes after the results.", "structure": {"cell": {"a": 6.53, "c": 8.628}, "sites": [["Cs", "1a", 0, 0, 0], ["Cr", "1b", 0, 0, 0.5], ["Ge", "2d", "1/3", "2/3", 0.344], ["Cl", "2d", "1/3", "2/3", 0.0811], ["Cl", "6g", 0.0725, 0.3228, 0.6587]], "relaxed_in": "r²SCAN+U+rVV10 (U = 1 eV on Cr)", "starting_structure": "a calculated one from the Alexandria database"}, "values": {"refractive_index_at_long_wavelengths": 1.97, "electronic_permittivity": 3.87, "refractive_index_at_589_nm": 2.04, "refractive_index_at_589_nm_by_polarisation": {"across c": 2.06, "along c": 1.99}, "birefringence_at_long_wavelengths": 0.046, "birefringence_at_589_nm": 0.066, "abbe_number": 19, "onset_of_direct_absorption_at_1_per_μm_eV": 3.27, "onset_above_band_gap_eV": 0.16, "onset_of_direct_absorption_at_10_per_μm_eV": 4.31, "direct_absorption_at_589_nm_per_μm": 0, "efficiency_of_an_ideal_solar_cell_0.5_μm_thick_by_direct_absorption_percent": 1.8}, "ground_state": {"method": "r²SCAN+U+rVV10", "program": "dft", "energy_above_hull_meV_per_atom": 35, "magnetic_order": "ferromagnetic", "kind_of_order_is_decided_in_this_method": false}, "notes_on_the_results": {"notes": ["Every transition is moved up by 0.92 eV, which makes the least direct gap 3.26 eV, as in HSE06. The band gap in HSE06 is 3.11 eV, and without phonons nothing is absorbed between the two.", "The transition across r²SCAN+U+rVV10's least direct gap, at a point near k = (0.31, −0.25, 0.47), is forbidden or nearly so: its Kane energy 2|p|²/m is under 0.01 eV. The first transition at that point whose mean Kane energy is 1 eV or more lies 1.49 eV higher.", "The polarisations' onsets lie close together: their spread, from where one reaches 1 per μm to where all do, is 0.03 eV.", "Up to 10 eV, the mean ε₂, smoothed by 0.1 eV, has 5 peaks, of which the lowest in energy and the most prominent are 0.39 at 3.4 eV, 4.2 at 5.6 eV, 5.3 at 6.7 eV and 3.7 at 8.3 eV.", "Sunlight (AM1.5G) offers 1.3 mA/cm² above the band gap of 3.11 eV, of which a film 500 nm thick on a mirror, with no reflection at its front, absorbs 0.7 by direct transitions. With only the radiative loss of a perfect absorber with that gap, a film's efficiency would be 1.8%.", "The remaining notes are on the crystal's structure and ground state.", "The magnetic order is undecided, since the lowest states are too close to rank with confidence.", "The gap depends on the order: in r²SCAN+U+rVV10 and on the same k-points, another state, with opposed spins and no net moment, has a gap that is 0.11 eV wider."]}, "run_times": {"this_property": ["HSE06 single point with band energies (12 atoms, 24 k-points, bands at 1 k-point, spin-polarised): 29 s on 16 vCPUs (Intel Xeon).", "r²SCAN+U+rVV10 single point with independent-particle optics (12 atoms, 144 k-points, 118 bands, k·p interpolation between the k-points, spin-polarised): 48 s on 16 vCPUs (AMD EPYC).", "r²SCAN+U+rVV10 single point with independent-particle optics (12 atoms, 144 k-points, 1 k-point for the optics, 27 empty bands, spin-polarised): 38 s on 16 vCPUs (Intel Xeon).", "Together these used 31 vCPU-minutes."]}}